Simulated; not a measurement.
{"formula": "MgAu5Zn2", "space_group": "Fmm2", "property": "Bader charges", "method": {"name": "r²SCAN, with Bader's analysis of the density", "program": "our DFT code", "known_error": "In our tests on over 100 crystals, our DFT code's and VASP's mean charges of an element differed by 0.01 e in the median, and by about 0.3 e at most, in perchlorates, where our DFT code's match a calculation with all the electrons."}, "notes": ["Sites are numbered by element in the order of the structure's list, and are given only where an element's atoms differ by 0.05 e or more.", "A Bader charge is not an oxidation state: in a salt it's usually smaller, and in an alloy it also counts how the atoms share the space.", "Our own script averages the atoms' charges, and gives any maximum of the density on a bond between two like atoms of a non-metal or metalloid to those atoms.", "Electrons between the atoms, as in an electride, count as an atom's unless the density has a maximum there.", "The values leave out spin–orbit coupling."], "values": {"mean_charges_e": {"Mg": 1.64, "Au": -0.55, "Zn": 0.55}, "charges_of_unlike_sites_e": {"Au1": -0.33, "Au2": -0.6, "Au3": -0.6}, "mean_basin_volumes_Å3": {"Mg": 5.5, "Au": 20.5, "Zn": 12.4}}, "structure": {"cell": {"a": 5.797, "b": 9.418, "c": 9.723}, "sites": [["Mg", "4a", 0, 0, 0], ["Au", "4a", 0, 0, 0.4944], ["Au", "8b", 0.25, 0.25, 0.0617], ["Au", "8d", 0.2446, 0, 0.7509], ["Zn", "8c", 0, 0.2432, 0.3104]], "relaxed_in": "r²SCAN", "starting_structure": "a calculated one from the Alexandria database"}, "ground_state": {"method": "r²SCAN", "program": "our DFT code", "energy_above_hull_meV_per_atom": 56, "magnetic_order": "none"}, "run_times": {"this_property": ["Our DFT code, r²SCAN single point with Bader charges (8 atoms, 9×9×9 k-mesh): 50 s on 4 vCPUs (AMD EPYC)."]}}